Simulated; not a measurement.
{"formula": "RbVO2(SO4)·3H2O", "space_group": "P2_1", "property": "dielectric response", "method": {"name": "r²SCAN perturbation theory, at 0 K", "program": "dft", "known_error": "In our tests against measurements, in r²SCAN, electronic permittivities under 5, in transition metals' compounds, were typically 10% off (4 crystals), and static ones under 20 were 4% off (85, mostly measured at room temperature), but no tested crystal was molecular or hydrogen-bonded."}, "notes": ["Harmonic stretches of bonds to H lie several per cent above the real ones.", "Any group that turns in the real crystal, and would add to the static permittivity, is held here in one orientation.", "The indices and the reflectance, at normal incidence, hold well below the gap and above the vibrations, and the polarisability is by Clausius and Mossotti's relation. A single permittivity is a mean over directions, and the single index and the reflectance follow from the mean electronic permittivity. The principal indices are listed lowest first, and the birefringence is their spread.", "Tensors have x along a and y in the plane of a and b, and a Born tensor is that of the atom at its site's listed position, with a row for each direction of the field. An element's sites are numbered in the structure's order.", "The listed frequencies are harmonic, at Γ and transverse, with each degenerate set given once. Stability away from Γ wasn't calculated.", "The static permittivity is for a cell that keeps its shape, so it leaves out any part from a piezoelectric strain.", "The remaining notes are on the crystal's structure and ground state.", "In a chromate or an alkali metal's vanadate, the gap in r²SCAN can be too wide, as four were by 15 to 23% in our tests."], "values": {"static_permittivity": 6.15, "electronic_permittivity": 2.61, "ionic_permittivity": 3.54, "refractive_index": 1.62, "principal_refractive_indices": [1.581, 1.6, 1.669], "birefringence": 0.088, "reflectance_below_the_gap": 0.056, "electronic_polarisability_Å3_per_formula_unit": 16.3, "static_permittivity_tensor": [[8.09, 0, 0.15], [0, 5.05, 0], [0.15, 0, 5.32]], "electronic_permittivity_tensor": [[2.78, 0, 0], [0, 2.5, 0], [0, 0, 2.56]], "born_charges_e": [{"site": "Rb", "mean": 1.27, "tensor": [[1.18, -0.03, -0.07], [-0.06, 1.3, 0.07], [-0.07, 0.12, 1.33]]}, {"site": "V", "mean": 3.83, "tensor": [[4.81, 0.08, 0.06], [-0.09, 3.18, -0.56], [0.01, -0.4, 3.49]]}, {"site": "H1", "mean": 0.66, "tensor": [[0.71, 0.27, -0.24], [0.58, 0.69, -0.39], [-0.34, -0.29, 0.57]]}, {"site": "H2", "mean": 0.72, "tensor": [[1.09, 0.47, -0.17], [0.68, 0.66, -0.16], [-0.25, -0.19, 0.41]]}, {"site": "H3", "mean": 0.57, "tensor": [[0.44, 0.16, 0.02], [0.23, 1.0, 0.08], [0.04, 0.1, 0.28]]}, {"site": "H4", "mean": 0.58, "tensor": [[0.43, -0.07, 0.15], [-0.09, 0.32, -0.17], [0.2, -0.14, 1.0]]}, {"site": "H5", "mean": 0.49, "tensor": [[0.3, 0, -0.12], [0.01, 0.44, -0.13], [-0.07, -0.12, 0.74]]}, {"site": "H6", "mean": 0.57, "tensor": [[0.62, -0.02, 0.34], [-0.22, 0.38, -0.21], [0.49, -0.06, 0.69]]}, {"site": "S", "mean": 3.93, "tensor": [[5.16, 0.22, 0.04], [-0.12, 3.27, 0.21], [-0.07, -0.01, 3.36]]}, {"site": "O1", "mean": -1.1, "tensor": [[-0.75, 0, -0.06], [0.05, -0.62, -0.13], [0, -0.38, -1.92]]}, {"site": "O2", "mean": -1.31, "tensor": [[-1.35, -0.09, 0.16], [-0.03, -1.66, 0.07], [0.27, 0.13, -0.93]]}, {"site": "O3", "mean": -1.53, "tensor": [[-1.25, -0.06, -0.07], [-0.1, -1.87, 1.01], [-0.1, 1.09, -1.46]]}, {"site": "O4", "mean": -1.84, "tensor": [[-3.57, 0.03, -0.84], [0.03, -0.82, 0.11], [-0.6, 0.16, -1.14]]}, {"site": "O5", "mean": -1.11, "tensor": [[-0.9, 0, -0.03], [0, -1.08, -0.15], [-0.03, -0.21, -1.35]]}, {"site": "O6", "mean": -1.04, "tensor": [[-1.04, -0.22, -0.05], [-0.39, -0.98, 0.04], [-0.15, 0.15, -1.09]]}, {"site": "O7", "mean": -1.83, "tensor": [[-3.58, 0.14, 0.84], [0.01, -0.84, -0.11], [0.63, -0.19, -1.05]]}, {"site": "O8", "mean": -1.45, "tensor": [[-1.17, -0.06, 0.03], [-0.07, -2.14, 0.13], [0.04, 0.25, -1.03]]}, {"site": "O9", "mean": -1.42, "tensor": [[-1.13, 0, 0], [0.04, -1.24, -0.61], [0.01, -0.53, -1.9]]}], "infrared_active_frequencies_cm-1": [44, 60, 72, 74, 79, 82, 87, 89, 100, 101, 109, 112, 122, 126, 130, 144, 149, 153, 157, 168, 169, 181, 182, 185, 195, 198, 200, 205, 208, 246, 249, 253, 265, 271, 275, 288, 289, 295, 298, 314, 316, 367, 370, 387, 391, 431, 432, 445, 445, 449, 451, 484, 489, 540, 549, 555, 562, 578, 593, 609, 614, 624, 645, 669, 672, 706, 713, 725, 731, 733, 745, 827, 828, 886, 921, 953, 956, 976, 978, 1001, 1002, 1005, 1007, 1131, 1138, 1211, 1238, 1635, 1638, 1660, 1667, 1676, 1682, 3077, 3087, 3380, 3396, 3502, 3504, 3523, 3530, 3571, 3581, 3694, 3694], "permittivity_that_each_adds": [0.03, 0.01, 0.14, 0.0, 0.18, 0.08, 0.01, 0.2, 0.18, 0.0, 0.07, 0.05, 0.01, 0.03, 0.07, 0.01, 0.02, 0.0, 0.01, 0.05, 0.06, 0.0, 0.0, 0.04, 0.0, 0.04, 0.07, 0.07, 0.0, 0.01, 0.01, 0.07, 0.07, 0.03, 0.0, 0.64, 0.0, 0.02, 0.0, 0.07, 0.0, 0.26, 0.0, 0.03, 0.0, 0.06, 0.01, 0.0, 0.03, 0.01, 0.02, 0.0, 0.0, 0.05, 0.01, 0.01, 0.02, 0.02, 0.0, 0.0, 0.0, 0.02, 0.03, 0.0, 0.01, 0.01, 0.02, 0.0, 0.03, 0.05, 0.01, 0.02, 0.0, 0.04, 0.05, 0.13, 0.0, 0.02, 0.0, 0.0, 0.01, 0.01, 0.0, 0.02, 0.04, 0.03, 0.01, 0.0, 0.0, 0.0, 0.0, 0.01, 0.0, 0.01, 0.02, 0.01, 0.01, 0.0, 0.0, 0.01, 0.01, 0.0, 0.0, 0.0, 0.0], "other_optical_frequencies_cm-1": [], "highest_polar_longitudinal_frequency_cm-1": 3704}, "structure": {"cell": {"a": 6.217, "b": 9.854, "c": 6.709, "beta": 108.01}, "sites": [["Rb", "2a", 0.1933, -0.0026, 0.1858], ["V", "2a", 0.1196, 0.3441, 0.3781], ["H", "2a", 0.0259, 0.11, 0.6513], ["H", "2a", 0.191, 0.612, 0.2665], ["H", "2a", 0.2755, 0.5536, 0.6914], ["H", "2a", 0.3176, 0.4204, 0.8173], ["H", "2a", 0.3909, 0.688, 0.0752], ["H", "2a", 0.4663, 0.1974, 0.6925], ["S", "2a", 0.4182, 0.8482, 0.7333], ["O", "2a", 0.0427, 0.2898, 0.1408], ["O", "2a", 0.066, 0.5547, 0.2842], ["O", "2a", 0.1785, 0.2055, 0.5218], ["O", "2a", 0.1829, 0.8759, 0.589], ["O", "2a", 0.2202, 0.4607, 0.6883], ["O", "2a", 0.38, 0.7091, 0.2129], ["O", "2a", 0.4374, 0.3908, 0.3995], ["O", "2a", 0.4447, 0.7032, 0.7822], ["O", "2a", 0.4672, 0.9322, 0.9198]], "relaxed_in": "r²SCAN", "starting_structure": "a calculated one from the Materials Project"}, "ground_state": {"method": "r²SCAN", "program": "dft", "energy_above_hull_meV_per_atom": 4, "magnetic_order": "none"}, "notes_on_the_results": {"notes": ["Of the 3.54 that the ions add to the mean permittivity, 0.64 comes from the vibration at 288 cm⁻¹ (kinetic energy 68% O and 28% V). The lowest vibration that adds 0.1 or more is at 72 cm⁻¹ (67% Rb and 22% O), and adds 0.14. The polar vibrations' mean frequency, weighted by what each adds and taken over inverse squares, is 150 cm⁻¹. That leaves out those under 72 cm⁻¹, which together add only 0.03.", "The lowest optical vibration's kinetic energy is 43% O, 32% Rb and 14% V, and the highest one's 94% H."]}, "run_times": {"this_property": ["r²SCAN DFPT Γ-point phonons, permittivity and Born charges with their ground state (36 atoms, 24 k-points, further k-points of its own for the field's response): 2.6 min on 16 vCPUs (Intel Xeon)."]}}